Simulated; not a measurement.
{"property": "cleavage", "host": "MoSi2", "host_structure": "C11b", "plane": "(1 0 0)", "series": ["The cleavage of C11b MoSi2", "The cleavage of C11b crystals on (1 0 0)"], "definition": "The work of separation is the energy to part the crystal at a cut, per unit area, and so is the sum of the two new faces' energies. The rigid one moves the two sides apart with no atom relaxed, and the traction is its slope with the opening. The cut is the one with the lowest relaxed work that was found in the plane's own cell, and the lowest work also counts any wider cell that was searched. Griffith's toughness is the stress intensity at which a sharp mode-I crack on this plane releases the lowest work, by anisotropic elasticity in plane strain. It is given as a range over the directions of the crack's front. It leaves out lattice trapping and plastic flow, so a ductile metal's real toughness is far higher. The z axis is the plane's normal, so a slab's upper face is (1 0 0).", "method": "r²SCAN in VASP 6.6.1 (a patched build), on 30 atoms that are 16.0 Å thick, in a cell of 3.20 × 7.82 Å, with about 12.5 Å of vacuum once they're apart. The learned potential PET-MAD ranked 3 cuts of the plane's own cell, and searched the lowest for other forms, in 148 relaxations from shakes and bursts of heat. It searched 3 doubled cells likewise, for reconstructions and stepped cuts, in 958 more. r²SCAN then relaxed the starts that are listed, and every value and structure here is DFT's. No atom was added or removed, and a reconstruction of a longer period would be missed. Proposed forms in which a layer peels off were left out, since in a metastable crystal they begin another phase. So were clean faces on which the search's heat or hard shakes had put an atom on another element's site, or sunk one metal below another, which takes diffusion. The slab's middle, with 6 of its atoms, was held as in the crystal. The rest was relaxed on 32 k-points, and the energy is on 90 k-points, with Methfessel–Paxton smearing of 0.2 eV and, where its faces differ, a dipole correction. A relaxation had that only if the slab has a gap and its two vacuum levels differ by over 1 eV. The closed cell has the same points in the plane, and its cut was opened by lengthening its third vector, with fewer points along that as it opens, which can move the curve's tail by up to 3% of the work. All values are from plane waves to 600 eV and the PAW datasets Mo_sv_GW and Si. Stresses were corrected for the basis's Pulay stress. Moments, parallel on each face, were tried on any d elements among the atoms that lose bonds. A magnetic state is given if it's over 4 meV lower, so where moments are just setting in, a traction can be too high by a few per cent of the peak. PBEsol, RPBE and r²SCAN+rVV10 repeated the key energies, and the traction at r²SCAN's peak, as single points on its structures, strained to their own lattices, but for r²SCAN+rVV10, which is on r²SCAN's. The other functionals had the starting moments of r²SCAN's magnetic states, and tried no others. Bader's charges are from critic2. Neighbours are listed out to 3.14 Å, or to 1.22 times the nearest one's distance if that is more, and gaps are those on the k-mesh. There is no spin–orbit coupling, zero-point motion or temperature.", "known_errors": "The main method missed its check against published measurements, most of them taken from abstracts or at second hand: Griffith's toughness was off by 64% (1.3 MPa√m) at the median of 12 measured planes of metallic crystals, and too low in 9, as plastic flow adds to the real one, and the order was right in 60% of the pairs whose measurements differ by over 30%. The plane of lowest toughness was one that is seen to cleave most readily in 36 of 47 crystals. In a sample of planes, a finer k-mesh or a thicker slab moved the work by under 1%, but by 3% where a face reconstructs deeply. Single points in a second code, our DFT code, on the same structures gave most works within 2%, and all within about 4%. With dispersion a slab still attracts its images: twice the vacuum raised such functionals' works by up to 0.013 J/m², which is 3% of a layered crystal's. A harder search of the wider cells was then added wherever a wider form competes, except in metallic elements, but such a plane may have a still lower one. The traction is that of the cut of the lowest rigid work, and on the learned potential another cut's peak is over 10% lower in 4% of planes.", "rigid_work_of_separation_J_per_m2": {"r2SCAN": 5.94, "PBEsol": 6.18, "RPBE": 5.19, "r2SCAN+rVV10": 6.5}, "relaxed_work_of_separation_J_per_m2": {"r2SCAN": 5.65, "PBEsol": 5.92, "RPBE": 4.94, "r2SCAN+rVV10": 6.21}, "relaxed_work_of_separation_in_a_wider_cell_J_per_m2": {"r2SCAN": 5.34, "PBEsol": 5.67, "RPBE": 4.66, "r2SCAN+rVV10": 5.92}, "agreement_on_the_lowest_work": "The methods span 1.26 J/m², or 23% of their mean size.", "peak_traction_GPa": {"r2SCAN": 42.8, "PBEsol": 43.2, "RPBE": 38.6, "r2SCAN+rVV10": 43.8}, "agreement_on_the_traction": "The methods span 5.2 GPa, or 12% of their mean size.", "opening_at_the_peak_r2SCAN_ang": 0.6, "Griffith_toughness_r2SCAN_MPa_sqrt_m": [1.51, 1.54], "stiffness_along_the_normal_r2SCAN_GPa": 422, "cut": {"bonds_broken_in_the_cell": "8 Mo–Si of 2.60 Å, 4 Si–Si of 2.63 Å", "outermost_atoms": "1 Mo + 2 Si on both faces", "gap_between_its_atomic_planes_ang": 1.6, "bonds_broken_per_nm2": 47.9, "rigid_work_per_broken_bond_r2SCAN_eV": 0.77}, "perfect_crystal_r2SCAN": {"space_group": "I4/mmm (139)", "conventional_cell_to_which_the_indices_refer": {"a_ang": 3.202, "c_ang": 7.817}, "atoms": [{"element": "Mo", "neighbours_ang": "8 Si at 2.605, 2 Si at 2.621", "bader_charge_e": 0.1}, {"element": "Si", "neighbours_ang": "1 Si at 2.575, 4 Mo at 2.605, 1 Mo at 2.621, 4 Si at 2.628", "bader_charge_e": -0.05}]}, "rigid_opening_r2SCAN": {"columns": ["opening_ang", "energy_J_per_m2", "traction_GPa"], "rows": ["0 | 0.0 | -0.03", "0.15 | 0.166 | 20.8", "0.3 | 0.582 | 33.6", "0.45 | 1.144 | 40.5", "0.6 | 1.774 | 42.8", "0.8 | 2.617 | 40.6", "1.05 | 3.537 | 32.3", "1.4 | 4.418 | 19.2", "1.9 | 5.12 | 10.0", "2.6 | 5.592 | 4.28", "3.6 | 5.844 | 1.28", "apart | 5.937 | –"]}, "starts_on_the_coarser_mesh_r2SCAN": [{"start": "the rigid cut", "work_J_per_m2": 5.65, "ended": "as the one given"}, {"start": "the rigid cut", "cut": {"bonds_broken_in_the_cell": "1 Si–Si of 2.58 Å, 8 Mo–Si of 2.60 Å, 1 Mo–Si of 2.62 Å, 4 Si–Si of 2.63 Å", "outermost_atoms": "1 Si on the upper face and 1 Mo + 1 Si on the lower", "shape": "it shares one atomic plane's atoms between the sides"}, "work_J_per_m2": 6.21}, {"start": "the rigid cut", "cut": {"bonds_broken_in_the_cell": "8 Mo–Si of 2.60 Å, 2 Mo–Si of 2.62 Å, 4 Si–Si of 2.63 Å", "outermost_atoms": "2 Si on the upper face and 1 Mo on the lower", "shape": "it shares one atomic plane's atoms between the sides"}, "work_J_per_m2": 7.49}, {"start": "the potential's lowest", "cut": {"bonds_broken_in_the_cell": "8 Mo–Si of 2.60 Å, 2 Mo–Si of 2.62 Å, 4 Si–Si of 2.63 Å", "outermost_atoms": "2 Si on the upper face and 1 Mo on the lower", "shape": "it shares one atomic plane's atoms between the sides"}, "work_J_per_m2": 6.56}, {"start": "a shake of the best", "work_J_per_m2": 5.65}, {"start": "the potential's lowest", "cells": 2, "cut": "another, which is stepped", "work_J_per_m2": 5.34, "ended": "as the one given"}], "relaxed_slab_r2SCAN": {"work_function_eV": 4.75, "outermost_atoms_of_either_face": [{"element": "Si", "depth_ang": 0.0, "moved_outwards_ang": -0.09, "moved_sideways_ang": 0.09, "neighbours_ang": "2 Si at 2.516, 1 Mo at 2.536, 2 Mo at 2.602, 1 Si at 2.746, 1 Si at 3.105", "bader_charge_e": -0.08}, {"element": "Mo", "depth_ang": 0.04, "moved_outwards_ang": -0.13, "moved_sideways_ang": 0.0, "neighbours_ang": "4 Si at 2.507, 2 Si at 2.536, 1 Mo at 3.102", "bader_charge_e": 0.08}, {"element": "Si", "depth_ang": 1.48, "moved_outwards_ang": 0.03, "moved_sideways_ang": 0.01, "neighbours_ang": "2 Mo at 2.507, 2 Si at 2.516, 1 Si at 2.560, 3 Mo at 2.635, 2 Si at 2.639", "bader_charge_e": -0.01}, {"element": "Mo", "depth_ang": 1.52, "moved_outwards_ang": -0.02, "moved_sideways_ang": 0.0, "neighbours_ang": "8 Si at 2.600, 2 Si at 2.629", "bader_charge_e": 0.03}], "structure": {"cell_ang": [[3.202, 0.0, 0.0], [0.0, 7.817, 0.0], [0.0, 0.0, 26.9]], "atoms_ang": ["Mo 3.202 7.817 6.382", "Si 3.202 5.282 6.344", "Si 3.202 2.536 6.344", "Mo 4.803 11.726 7.867", "Si 4.803 9.098 7.825", "Si 4.803 6.537 7.825", "Mo 6.404 15.635 9.484", "Si 6.404 13.027 9.448", "Si 6.404 10.426 9.448", "Mo 8.005 19.544 11.056", "Si 8.005 16.928 11.059", "Si 8.005 14.342 11.059", "Mo 9.606 23.452 12.654", "Si 9.606 20.831 12.654", "Si 9.606 18.256 12.654", "Mo 11.207 27.361 14.255", "Si 11.207 24.740 14.255", "Si 11.207 22.165 14.255", "Mo 12.808 31.270 15.853", "Si 12.808 28.654 15.851", "Si 12.808 26.068 15.851", "Mo 14.409 35.179 17.425", "Si 14.409 32.570 17.461", "Si 14.409 29.969 17.461", "Mo 16.010 39.087 19.042", "Si 16.010 36.459 19.085", "Si 16.010 33.898 19.085", "Mo 17.611 42.996 20.527", "Si 17.611 40.460 20.565", "Si 17.611 37.714 20.565"]}}, "slab_in_the_wider_cell_r2SCAN": {"cell": "3.20 × 15.63 Å", "sort": "a stepped cut, which shares the atoms otherwise between the sides", "work_function_eV": 4.73, "outermost_atoms_of_either_face": [{"element": "Mo", "depth_ang": 0.0, "neighbours_ang": "4 Si at 2.507, 2 Si at 2.573, 1 Mo at 3.103", "bader_charge_e": 0.1}, {"element": "Si", "depth_ang": 0.03, "neighbours_ang": "2 Si at 2.496, 2 Mo at 2.562, 1 Mo at 2.573, 1 Si at 3.010", "bader_charge_e": -0.14}, {"element": "Si", "depth_ang": 1.44, "neighbours_ang": "2 Si at 2.496, 2 Mo at 2.507, 1 Si at 2.560, 2 Si at 2.626, 3 Mo at 2.637", "bader_charge_e": -0.01}, {"element": "Mo", "depth_ang": 1.52, "neighbours_ang": "2 Si at 2.549, 5 Si at 2.564, 1 Si at 2.634", "bader_charge_e": 0.18}, {"element": "Si", "depth_ang": 1.53, "neighbours_ang": "2 Si at 2.536, 1 Mo at 2.571, 2 Mo at 2.592, 1 Si at 2.667, 1 Si at 3.126", "bader_charge_e": -0.06}], "structure": {"cell_ang": [[3.202, 0.0, 0.0], [0.0, 15.635, 0.0], [0.0, 0.0, 28.5]], "atoms_ang": ["Mo -3.202 7.818 6.394", "Si -3.202 5.245 6.425", "Si -4.803 6.538 7.837", "Mo -4.803 19.539 7.910", "Si -4.803 16.968 7.926", "Si -3.202 10.391 6.425", "Mo -4.803 11.731 7.910", "Si -4.803 9.098 7.837", "Si -6.404 10.433 9.434", "Mo -6.404 23.453 9.498", "Si -6.404 20.837 9.434", "Si -4.803 14.302 7.926", "Mo -6.404 15.635 9.467", "Si -6.404 13.020 9.417", "Si -8.005 14.334 11.052", "Mo -8.005 27.365 11.063", "Si -8.005 24.750 11.054", "Si -6.404 18.250 9.417", "Mo -8.005 19.540 11.063", "Si -8.005 16.936 11.052", "Si -9.606 18.256 12.654", "Mo -9.606 31.270 12.654", "Si -9.606 28.649 12.654", "Si -8.005 22.155 11.054", "Mo -9.606 23.453 12.654", "Si -9.606 20.831 12.654", "Si -11.207 22.165 14.255", "Mo -11.207 35.179 14.255", "Si -11.207 32.558 14.255", "Si -9.606 26.074 12.654", "Mo -11.207 27.361 14.255", "Si -11.207 24.740 14.255", "Si -12.808 26.074 15.856", "Mo -12.808 39.088 15.856", "Si -12.808 36.466 15.856", "Si -11.207 29.982 14.255", "Mo -12.808 31.270 15.856", "Si -12.808 28.649 15.856", "Si -14.409 29.969 17.459", "Mo -14.409 43.000 17.447", "Si -14.409 40.385 17.457", "Si -12.808 33.891 15.856", "Mo -14.409 35.175 17.447", "Si -14.409 32.571 17.459", "Si -16.010 33.885 19.093", "Mo -16.010 46.905 19.044", "Si -16.010 44.290 19.093", "Si -14.409 37.790 17.457", "Mo -16.010 39.088 19.013", "Si -16.010 36.472 19.077", "Si -17.611 37.808 20.673", "Mo -17.611 50.809 20.601", "Si -17.611 48.238 20.585", "Si -16.010 41.703 19.077", "Mo -17.611 43.001 20.601", "Si -17.611 40.367 20.673", "Si -19.212 41.661 22.086", "Mo -19.212 54.722 22.116", "Si -19.212 52.149 22.086", "Si -17.611 45.572 20.585"]}}, "run_times": ["r²SCAN relaxation of the crystal, in VASP (3 atoms): 440 s on 16 vCPUs (AMD EPYC).", "a search of cuts and their faces on the learned potential PET-MAD, 2 runs (30 atoms): 595 to 643 s each on 16 vCPUs (AMD EPYC).", "r²SCAN relaxation of a slab, in VASP, 6 runs (30 to 60 atoms): 1,291 to 4,378 s each on 32 vCPUs (AMD EPYC, Intel Xeon).", "r²SCAN trial of moments, in VASP, 2 runs (30 to 60 atoms): 5,158 to 7,707 s each on 32 vCPUs (AMD EPYC).", "r²SCAN relaxation of a slab, from a shake, in VASP (30 atoms): 1,141 s on 32 vCPUs (AMD EPYC).", "r²SCAN single point of a slab, in VASP, 7 runs (30 to 60 atoms): 411 to 3,962 s each on 32 vCPUs (AMD EPYC, Intel Xeon).", "r²SCAN single point of the closed cell, in VASP (30 atoms): 520 s on 32 vCPUs (AMD EPYC).", "r²SCAN single point of a partly opened cut, in VASP, 10 runs (30 atoms): 582 to 905 s each on 32 vCPUs (AMD EPYC, Intel Xeon).", "PBEsol relaxation of the crystal, in VASP (3 atoms): 74 s on 16 vCPUs (AMD EPYC).", "PBEsol single point of the closed cell, in VASP (30 atoms): 560 s on 32 vCPUs (AMD EPYC).", "PBEsol single point of a slab, in VASP, 4 runs (30 to 60 atoms): 376 to 2,574 s each on 32 vCPUs (AMD EPYC, Intel Xeon).", "PBEsol single point of a partly opened cut, in VASP (30 atoms): 299 s on 32 vCPUs (AMD EPYC).", "RPBE relaxation of the crystal, in VASP (3 atoms): 117 s on 16 vCPUs (AMD EPYC).", "RPBE single point of the closed cell, in VASP (30 atoms): 281 s on 32 vCPUs (Intel Xeon).", "RPBE single point of a slab, in VASP, 4 runs (30 to 60 atoms): 542 to 2,712 s each on 32 vCPUs (AMD EPYC, Intel Xeon).", "RPBE single point of a partly opened cut, in VASP (30 atoms): 484 s on 32 vCPUs (Intel Xeon).", "r²SCAN+rVV10 single point of the closed cell, in VASP (30 atoms): 480 s on 32 vCPUs (AMD EPYC).", "r²SCAN+rVV10 single point of a slab, in VASP, 4 runs (30 to 60 atoms): 831 to 3,302 s each on 32 vCPUs (AMD EPYC).", "r²SCAN+rVV10 single point of a partly opened cut, in VASP (30 atoms): 914 s on 32 vCPUs (AMD EPYC).", "a search of faces in a wider cell on the learned potential PET-MAD, 6 runs (60 atoms): 355 to 1,737 s each on 16 vCPUs (AMD EPYC, Intel Xeon).", "r²SCAN phonons and stiffness of the unstrained crystal, in VASP (24 atoms): 1,636 s on 32 vCPUs (AMD EPYC)."]}